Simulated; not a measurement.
{"formula": "CuBe2GaTe4", "space_group": "I-42m", "property": "band gap under pressure", "method": {"name": "r²SCAN+rVV10, from cells of slightly less and more volume with the shape and atoms relaxed, at 0 K", "program": "dft", "known_error": "In our tests of r²SCAN on nine mostly stiff crystals without moments, the gap's dE/d ln V was on average 1.0 eV from the measured one and its dE/dP 7 meV per GPa, though a soft crystal's error per GPa can be many times that."}, "notes": ["The slopes leave out spin–orbit coupling, which can change them.", "The remaining notes are on the crystal's structure and ground state.", "r²SCAN+rVV10 puts Cu's and Ag's filled d levels too high, so such a compound's gap is typically 0.6 to 1.1 eV too narrow, and can close.", "With spin–orbit coupling a gap in r²SCAN+rVV10 is usually too narrow, so it needn't be nearer the real one than the gap without."], "caution": "Some of these results are doubtful; see the notes after them.", "values": {"gap_slope_with_pressure_meV_per_GPa": -18.9, "gap_slope_with_log_volume_eV": 1.13, "least_direct_gap_slope_with_log_volume_eV": null, "hydrostatic_bulk_modulus_GPa": 59.7}, "structure": {"cell": {"a": 5.818, "c": 11.63}, "sites": [["Cu", "2a", 0, 0, 0], ["Be", "4d", 0, 0.5, 0.25], ["Ga", "2b", 0, 0, 0.5], ["Te", "8i", 0.2443, 0.2443, 0.1332]], "relaxed_in": "r²SCAN+rVV10", "starting_structure": "a calculated one, made by putting other elements into a structure from the Materials Project or the Crystallography Open Database and relaxing it with the learned potential PET-OMat"}, "ground_state": {"method": "r²SCAN+rVV10", "program": "dft", "energy_above_hull_meV_per_atom": 18, "band_gap_eV": 1.06, "band_gap_with_spin_orbit_eV": 0.85, "magnetic_order": "none"}, "notes_on_the_results": {"notes": ["With 2% less and more volume (steps of 0.02 in ln V), and the shape and atoms relaxed, the pressure changes by +1.25 and −1.14 GPa, which is a bulk modulus of 59.7 GPa. Each 1% of volume changes a by 0.34% and c by 0.32%.", "The r²SCAN+rVV10 gap changes by −24 meV when squeezed and by +21 meV when stretched, so dE/d ln V is 1.13 eV and dE/dP is −18.9 meV per GPa.", "The least direct gap changes by +41 meV when squeezed and by −52 meV when stretched. Those make no single slope. The squeezed side alone gives a dE/d ln V of −2.03 eV and the stretched side −2.60, and neither counts as a result."]}, "run_times": {"this_property": ["r²SCAN+rVV10 relaxation in a fixed cell, 5 runs (8 atoms, 200 k-points): from 8 s (1 step) to 13 s (3 steps) on 16 vCPUs (AMD EPYC), summing to 49 s.", "r²SCAN+rVV10 single point with band energies, 3 runs (8 atoms, 75 k-points, bands at 37 k-points): 11 to 13 s each on 4 vCPUs (AMD EPYC), summing to 35 s.", "Together these used 15 vCPU-minutes."]}}